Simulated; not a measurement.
{"formula": "FeF4", "space_group": "P2_1/c", "property": "lattice thermal conductivity", "of": {"temperature_K": 600}, "method": {"name": "the phonons' Boltzmann equation with three-phonon, four-phonon and isotope scattering but none by spins, and wave-like tunnelling between branches, on forces from r²SCAN+U+rVV10", "program": "The DFT code, phono3py 4.13 and FourPhonon 1.3, with our own scripts for the force constants", "known_error": "In our tests near 300 K, some in PBEsol, crystals that were too anharmonic for this method or had imaginary modes came out at 0.3 to 4 times the measured value."}, "notes": ["The forces are those of the antiferromagnetic state that was calculated, at 0 K. Heat that the spins carry is left out, and so is their scattering of phonons. That scattering would lower the lattice's part, above all where the spins are disordered. In our test at 300 K, MnF₂, MnO and MnTe, and NiO and Fe₂O₃ with a U, came out at 0.7 to 1.4 times their measured conductivities, but Cr₂O₃ at 3.4 times.", "An element's sites are numbered in the order in which the structure lists them.", "Wavevectors q are in the reciprocal axes of the conventional cell.", "The remaining notes are on the crystal's structure and ground state.", "In our tests on five chlorides and bromides, the gap in r²SCAN with a U was up to 1.5 eV too narrow. We have tested no fluoride, whose gap may be several eV too narrow.", "r²SCAN+U+rVV10 can choose the wrong magnetic order, or give one to a crystal that really has none."], "caution": "Some of these results are doubtful; see the notes after them.", "values": {"conductivity_W_per_m_K": null}, "structure": {"cell": {"a": 5.21, "b": 4.844, "c": 5.301, "beta": 117.88}, "sites": [["Fe", "2a", 0, 0, 0], ["F", "4e", 0.125, 0.1912, 0.3479], ["F", "4e", 0.3374, 0.644, 0.6275]], "relaxed_in": "r²SCAN+U+rVV10 (U = 2.5 eV on Fe)", "starting_structure": "a calculated one from the Open Quantum Materials Database"}, "ground_state": {"method": "r²SCAN+U+rVV10", "program": "dft", "energy_above_hull_meV_per_atom": 27, "magnetic_order": "antiferromagnetic"}, "notes_on_the_results": {"notes": ["The conductivity isn't settled, since at 600 K the calculated widths of its phonons are on average 9.9% of their frequencies, and we trust this perturbation theory only up to 8%. The fitted force constants give no imaginary phonon.", "Much of the heat would pass by tunnelling between modes, which this method overestimates in a crystal of weakly bound layers, chains or molecules. The solution itself came to 1.66 W/(m K), as a mean over directions. That and the figures below may be far off, and count as no values. In our tests, crystals that were too anharmonic mostly came out at 0.4 to 0.9 times their measured conductivities, but CuI at 4 times. The force constants were fitted to the forces in 70 randomly displaced supercells, with Born charges found by perturbation theory with PBEsol+U, on the crystal as relaxed in that, with a U of 3.5 eV on Fe.", "By direction, the solution came to 1.02 W/(m K) along a, 1.92 along b and 2.38 along c, and its principal values are 0.67, 1.92 and 2.38. The lowest lies 1° from the normal to b and c. The lowest isn't settled, since much of it is tunnelling between modes, which this method overestimates across weakly bound layers or chains.", "The heat capacity is 3.29 MJ/(m³ K). In displacements as large as classical thermal motion's, the cubic forces are 25% of the harmonic ones. The strongest bonds set that figure, which says little of a loosely held atom. Over all the modes, most of which carry little heat, the phonons' widths are on average 9.9% of their frequencies. Four-phonon collisions make 28% of the scattering of those that carry the heat.", "Half of the heat is carried by phonons below 68 cm⁻¹, and nine tenths below 422, in a spectrum that reaches 824 and whose widest gap runs from 636 to 769. Half is carried by free paths of over 2.1 nm, in modes that hold 3.0% of the heat capacity. Half is carried by phonons that are faster than 2.4 km/s, and half by those that live longer than 0.97 ps. These medians follow whichever modes still carry the heat, so more scattering can raise them.", "By frequency, in steps of 50 cm⁻¹ from zero, the shares of the heat are 33, 29, 8, 4, 4, 5, 2, 3, 4 and 3%, with 5% above 500. By branch, counted from the lowest at each wavevector, the first 6 carry 20, 24, 16, 4, 3 and 2%, and the other 24 together 31%.", "These are the 8 modes with the largest shares of the heat on this mesh of 891 wavevectors, each with its number of equivalent wavevectors, its frequency, speed and lifetime, and their joint share: branch 3 at q = (0, 1/11, 0), ×2, 26 cm⁻¹, 4.0 km/s, 10 ps, 2.0%; branch 2 at q = (1/9, 1/11, 0), ×4, 29 cm⁻¹, 3.6 km/s, 5.9 ps, 1.9%; branch 2 at q = (1/9, 0, −1/9), ×2, 29 cm⁻¹, 3.6 km/s, 7.3 ps, 1.4%; branch 2 at q = (0, 0, 1/9), ×2, 29 cm⁻¹, 3.7 km/s, 5.7 ps, 1.1%; branch 3 at q = (1/9, 1/11, 0), ×4, 34 cm⁻¹, 3.2 km/s, 4.5 ps, 1.1%; branch 2 at q = (0, 1/11, 0), ×2, 25 cm⁻¹, 3.8 km/s, 6.0 ps, 1.0%; branch 3 at q = (1/9, 0, 0), ×2, 26 cm⁻¹, 3.1 km/s, 6.9 ps, 1.0%; branch 2 at q = (1/9, 1/11, −1/9), ×4, 21 cm⁻¹, 2.5 km/s, 5.6 ps, 0.9%. The modes nearest Γ also stand for the longer waves that the mesh misses, so their shares, and those of the lowest frequencies, depend on the mesh. The four-phonon rates are sampled at random, so the lifetime and share of a mode that is scattered mostly that way can be far off.", "It would be 34% higher without four-phonon scattering, the same with one isotope of each element, and 1% lower by relaxation times, which treat every collision as resisting the flow. Tunnelling between modes gives 36% of it, or 0.60 W/(m K), which is left out of the shares of the heat above. Our own correction for the longest sound waves, which phono3py's mesh samples poorly, gives 5% of the conductivity. In grains of 100 nm, whose walls scatter every phonon, it is 1.60 W/(m K), or 96% as much. That includes 0.60 W/(m K) of tunnelling, which was calculated again with the walls' scattering added to the modes' widths. Of the heat in those grains, tunnelling aside, half is carried below 73 cm⁻¹ and nine tenths below 426, and the lowest three branches carry 58%. Tunnelling isn't calculated again for the mean values without four-phonon scattering and with one isotope of each element, but is held at 0.60 W/(m K).", "By the fitted force constants, the lowest optical mode at Γ is 66 cm⁻¹, with 100% of its kinetic energy on F (66% on F1 and 34% on F2); and the lowest mode of the waves that double the cell, at q = (1/2, 0, 0), is 40 cm⁻¹, moving the atoms mostly along c, with 56% of its kinetic energy on F (29% on F1 and 27% on F2) and 44% on Fe. A mode can be low because its atoms are heavy, so these shares needn't show which atom is held most loosely.", "At 600 K its phonons are strongly damped. Heat then also shifts their frequencies, which is left out, and can change the value by a third or more.", "A separate calculation of its harmonic spectrum, by frozen waves, found no imaginary mode at its own wavevectors."]}, "run_times": {"this_property": ["Drawing of randomly displaced supercells: 2 s on 4 vCPUs (AMD EPYC).", "r²SCAN+U+rVV10 single point, 74 runs (spin-polarised): from 19 s (60 atoms, 8 k-points) to 98 s (100 atoms, 12 k-points) on 16 vCPUs (AMD EPYC), summing to 58 min.", "PBEsol+U single point, 4 runs (20 atoms, spin-polarised): from 9 s (18 k-points, light settings) to 15 s (48 k-points) on 4 vCPUs (AMD EPYC), summing to 45 s.", "PBEsol+U search for the lowest filling of the orbitals, 2 runs (20 atoms, spin-polarised, light settings): 6 s (8 k-points) and 7 s (12 k-points) on 4 vCPUs (AMD EPYC).", "PBEsol+U relaxation, 3 runs (20 atoms, spin-polarised): from 10 s (40 k-points, 2 steps) to 25 s (48 k-points, 15 steps) on 16 vCPUs (AMD EPYC), summing to 50 s.", "PBEsol+U single point with band energies, 3 runs (20 atoms, 128 k-points, spin-polarised): from 16 s (bands at 36 k-points) to 21 s (bands at 93 k-points) on 16 vCPUs (AMD EPYC), summing to 53 s.", "PBEsol+U DFPT permittivity and Born charges with their ground state (20 atoms, 60 k-points, further k-points of its own for the field's response, spin-polarised): 39 s on 16 vCPUs (AMD EPYC).", "phono3py and FourPhonon, phonon Boltzmann transport with three-phonon scattering and randomly sampled four-phonon processes, after a fit of force constants to given forces (10 atoms, 891 three-phonon q-points): 4.7 min on 16 vCPUs (AMD EPYC).", "Together these used 17 vCPU-hours."]}}